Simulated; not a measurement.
{"formula": "Ta4MnGe", "space_group": "P4/mcc", "property": "magnetocrystalline anisotropy and orbital moments", "method": {"name": "r²SCAN with spin–orbit coupling, in the projected form, by second variation, summed by tetrahedra", "program": "dft", "known_error": "On 20 ferromagnetic metals in our tests, given their measured structures and orders, it had the measured easy direction for 16 and the anisotropy constant within a factor of two for 10, but another order can reverse its sign. r²SCAN has no unique form for spins that can tilt. On 60 random magnets with small cells, in the DFT code but with smearing, older PAW data and coarser k-meshes, the spin–orbit part in its multicollinear form, which we trust less, differed from the projected form's by a median of 21%, and had the other sign for 6. In the projected form, second variation came within 10% of self-consistent runs for 56 of the 58 of those that had both."}, "notes": ["With so heavy an element, second variation can be a third off a self-consistent result.", "The anisotropy is for 0 K, and includes the dipolar energy. We haven't tested the orbital moments against measurements.", "The remaining notes are on the crystal's structure and ground state.", "r²SCAN can give a metal moments that are too large, or that the real one lacks, and can choose the wrong order."], "structure": {"cell": {"a": 6.248, "c": 5.104}, "sites": [["Ta", "8m", 0.1491, 0.3309, 0], ["Mn", "2a", 0, 0, 0.25], ["Ge", "2c", 0.5, 0.5, 0.25]], "relaxed_in": "r²SCAN", "starting_structure": "a calculated one from the Alexandria database"}, "values": {"anisotropy_constant_MJ_per_m3": -4.88, "anisotropy_energy_meV_per_magnetic_atom": -3.0, "easy_plane_at_right_angles_to": "c", "direction_is_clear_of_the_k_point_error": true, "orbital_moments_μB": {"spins along c": {"Mn": -0.017}, "spins along a": {"Mn": -0.042}}}, "ground_state": {"method": "r²SCAN", "program": "dft", "energy_above_hull_meV_per_atom": 83, "magnetic_order": "antiferromagnetic"}, "notes_on_the_results": {"notes": ["In the calculated order, spins are parallel out to 5.10 Å, and opposed in all of the Mn–Mn pairs at 6.25 Å and in all at 6.75 Å. The real crystal's pattern can be another.", "Spin–orbit coupling is added to the collinear state by second variation. In r²SCAN the spin moments within atomic spheres are Ta ±0.06, Mn ±2.00 μB.", "The spins lie in the plane at right angles to c. Along c they cost 3.03 meV per magnetic atom more, so K = −4.88 MJ/m³, to within about 0.35 from the k-points and how they are summed.", "In meV per magnetic atom, the energy along a less that along c is made of −3.51 from spin–orbit coupling in second variation with smearing, +0.43 from removing the smearing and +0.04 from the dipolar fields between the atoms (without a sample's shape). Half the change in each element's spin–orbit energy is Ta −3.21, Mn −0.22, Ge −0.02. That splits what two elements cause together equally between them, and would add up to the first part if second order were exact.", "Orbital moments are means over a site's atoms, projected on orthogonalised (Löwdin) atomic orbitals, in second variation, and positive where parallel to the atom's spin.", "The dipolar part is summed over the spin density of the run without spin–orbit coupling. It leaves out each atom's field on itself, taking an atom to be all the points that lie nearest to it.", "In its projected form, r²SCAN sees the spin density only along the direction that is being tested, so a tilt of the spins away from that direction has no exchange field.", "The finest k-mesh has 2,916 points. The directions' energies are summed on it by tetrahedra, which have no smearing but converge more slowly with the k-mesh. The density, the spin and orbital moments and the elements' shares have a Gaussian smearing of 0.1 eV. The PAW data and the cutoff, of 528 eV, are the defaults of the DFT code."]}, "run_times": {"this_property": ["r²SCAN single point (24 atoms, 108 k-points, spin-polarised): 1.8 min on 8 vCPUs (Intel Xeon).", "NumPy and SciPy, dipolar sum over the spin density: 16 s on 8 vCPUs (Intel Xeon).", "r²SCAN single point with force-theorem magnetic anisotropy, continued from the converged state, 2 runs (24 atoms, 108 k-points, spin-polarised): 26 min (864-point k-mesh for the non-self-consistent bands) and 57 min (2,916-point k-mesh for the non-self-consistent bands) on 8 vCPUs (Intel Xeon).", "Together these used 11 vCPU-hours."]}}